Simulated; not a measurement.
{"formula": "NiCr2Te6", "space_group": "P-31m", "property": "magnetic ground state among collinear orders", "method": {"name": "r²SCAN+rVV10", "program": "dft", "known_error": "On metals of V to Ni other than oxides and halides in our tests, it told rightly whether a magnet has a net moment or is an antiferromagnet in 82 of 96, made strong magnets' net moments 14% too large on average, and gave moments to 13 of 22 that have no magnetic order. Its competing phases and elements may have used any of our builds. Put on one zero, their energies agreed within 0.13 meV per atom in nine of ten, but about one magnetic run in fifty ended in another state."}, "notes": ["The moments are spins alone, and a site's is that within a sphere whose radius is about 0.4 of its atom's shortest bond.", "The values with spin–orbit coupling rest on a further run, with no atom moved and the spins started along c. All the others leave it out.", "Plain r²SCAN's moments in the antiferromagnetic metals that we tested were about right where the measured ones are large, but 1 to 2 μB too high where those are about 2 μB or less. Plain r²SCAN also gives moments, small or large, to many metals that have no magnetic order."], "caution": "Some of these results are doubtful; see the notes after them.", "structure": {"cell": {"a": 6.731, "c": 5.836}, "sites": [["Ni", "1a", 0, 0, 0], ["Cr", "2c", "1/3", "2/3", 0], ["Te", "6k", 0.3222, 0, 0.2447]], "relaxed_in": "r²SCAN+rVV10", "starting_structure": "a calculated one from the Alexandria database"}, "values": {"magnetic_order": "antiferromagnetic", "kind_of_order_is_decided_in_this_method": true, "net_moment_μB_per_formula_unit": 0.0, "site_moments_μB": {"Ni": [0.19, -0.19], "Cr": [3.03, -3.03], "Te": [0.11, -0.11]}, "with_spin_orbit": {"sizes_of_spin_moments_μB": {"Ni": 0.2, "Cr": 3.04}}, "without_it_on_the_same_k_points": {"sizes_of_spin_moments_μB": {"Ni": 0.19, "Cr": 3.03}}, "list_of_orders": [{"order": "the ground state's order (spins opposed in none of the Cr–Cr pairs at 3.86 Å and all at 5.92 Å)", "energy_meV_per_magnetic_atom": -2.5}, {"order": "parallel spins", "energy_meV_per_magnetic_atom": 0}, {"order": "spins opposed in 1/3 of the Cr–Cr pairs at 3.86 Å and none at 5.92 Å", "energy_meV_per_magnetic_atom": 6.2}, {"order": "spins opposed in 1/3 of the Cr–Cr pairs at 3.86 Å and all at 5.92 Å", "energy_meV_per_magnetic_atom": 20}, {"order": "spins opposed in all of the Cr–Cr pairs at 3.86 Å and all at 5.92 Å", "energy_meV_per_magnetic_atom": 59}]}, "ground_state": {"method": "r²SCAN+rVV10", "program": "dft", "energy_above_hull_meV_per_atom": 39}, "notes_on_the_results": {"notes": ["By their coarse meshes of k-points, the list's energies can be several meV off.", "Spins are parallel out to 3.89 Å, and opposed in all of the Cr–Cr pairs at 5.84 Å and in none at 6.73 Å. The spins form alternating (001) layers, 5.8 Å apart.", "This is the lowest state found from nine collinear starts. The list's distances and energies, per Cr, are from rougher runs with fewer k-points, on the structure relaxed from parallel spins. With the two compared states relaxed and with the full k-points, this state lies 5.2 meV per Cr below parallel spins. The list leaves out further states, from +55 up."]}}